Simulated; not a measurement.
{"formula": "AgCrF6", "space_group": "P-1", "property": "band gap and magnetic moments under pressure", "method": {"name": "r²SCAN+U+rVV10 (U = 1 eV on Cr), from cells of slightly less and more volume with the shape and atoms relaxed, at 0 K", "program": "dft", "known_error": "In our tests of r²SCAN on nine mostly stiff crystals without moments, the gap's dE/d ln V was on average 1.0 eV from the measured one and its dE/dP 7 meV per GPa, though a soft crystal's error per GPa can be many times that, and those tests say nothing of a magnet's slopes."}, "notes": ["The remaining notes are on the crystal's structure and ground state.", "r²SCAN+U+rVV10 can choose the wrong magnetic order, or give one to a crystal that really has none.", "With a U, an order of the d orbitals can distort a crystal far more than it really does."], "caution": "Some of these results are doubtful; see the notes after them.", "values": {"gap_slope_with_pressure_meV_per_GPa": -19.1, "gap_slope_with_log_volume_eV": 0.74, "least_direct_gap_slope_with_log_volume_eV": 0.48, "log_moment_slope_with_log_volume": -0.12, "hydrostatic_bulk_modulus_GPa": 39.0}, "structure": {"cell": {"a": 4.845, "b": 4.949, "c": 5.361, "alpha": 113.62, "beta": 91.51, "gamma": 118.91}, "sites": [["Ag", "1a", 0, 0, 0], ["Cr", "1f", 0.5, 0, 0.5], ["F", "2i", 0.1287, 0.5904, 0.2852], ["F", "2i", 0.2751, 0.154, 0.7206], ["F", "2i", 0.4389, 0.1729, 0.2651]], "relaxed_in": "r²SCAN+U+rVV10 (U = 1 eV on Cr)", "starting_structure": "a calculated one from the Alexandria database"}, "ground_state": {"method": "r²SCAN+U+rVV10", "program": "dft", "energy_above_hull_meV_per_atom": 0, "band_gap_eV": 0.69, "magnetic_order": "ferrimagnetic"}, "notes_on_the_results": {"notes": ["With 2% less and more volume (steps of 0.02 in ln V), and the shape and atoms relaxed, in the same magnetic order, the pressure changes by +0.84 and −0.72 GPa, which is a bulk modulus of 39.0 GPa. Each 1% of volume changes a by 0.28%, b by 0.35% and c by 0.19%, and the angles too.", "The r²SCAN+U+rVV10 gap changes by −15 meV when squeezed and by +14 meV when stretched, so dE/d ln V is 0.74 eV and dE/dP is −19.1 meV per GPa.", "The least direct gap changes by −10 meV when squeezed and by +9 meV when stretched, so its dE/d ln V is 0.48 eV and its dE/dP is −12.3 meV per GPa.", "The integral of the spin density's size, which is 0.38 μB per atom, changes by +0.25% when squeezed and by −0.23% when stretched, so d ln m/d ln V is −0.12. The net moment doesn't change.", "A slope of under 1 eV in the volume is within the method's error, so even its sign is unsure.", "The remaining notes are on the crystal's structure and ground state.", "The crystal's relaxation began in space group C2/m with 8 atoms in the primitive cell, and didn't keep that symmetry.", "Against the structure on which the magnetic orders were first compared, the lowest one's relaxation strains the crystal by up to 32.6% and shifts atoms by up to 0.67 Å.", "The crystal has moments on Ag, which has no U, and in our tests on such compounds the gap in r²SCAN+U+rVV10 was typically a third of HSE06's."]}, "run_times": {"this_property": ["r²SCAN+U+rVV10 relaxation in a fixed cell, 11 runs (16 atoms, 200 k-points, spin-polarised): from 17 s (1 step) to 3.2 min (5 steps) on 16 vCPUs, summing to 16 min.", "r²SCAN+U+rVV10 single point, 3 runs (8 atoms, 432 k-points, spin-polarised): 9 to 25 s each on 16 vCPUs, summing to 57 s.", "r²SCAN+U+rVV10 single point with band energies, 3 runs (8 atoms, 432 k-points, bands at 130 k-points, spin-polarised): 9 to 10 s each on 16 vCPUs (AMD EPYC), summing to 29 s.", "Together these used 4.5 vCPU-hours."]}}